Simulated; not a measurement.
{"material": "amorphous Hf₇₀Sr₃₀ oxide", "nominal_atomic_percent": {"Hf": 25.93, "O": 62.96, "Sr": 11.11}, "how_its_cells_were_made": "The learned potential PET-MAD-S 1.6 cooled 6 melts of about 100 atoms (starting temperature 4400 to 4500 K) at 96 to 99 K/ps, with its pressure corrected to DFT's, to 45% of their starting temperature, and then to 300 K in a few ps. VASP, in r²SCAN+rVV10 without spin, then relaxed each glass's atoms and volume at 0 K. Springs kept the hot anions from pairing. So fast a quench leaves more disorder than a real glass has, and the composition may really crystallise or unmix.", "cell": "Number 6 of 6. One cell's values scatter about the glass's.", "atoms_in_the_cell": {"Hf": 26, "O": 64, "Sr": 12}, "structure": {"method": "A learned potential's quench, last relaxed in r²SCAN+rVV10 by our DFT code.", "cubic_cell_side_angstrom": 11.302, "positions_angstrom": {"Hf": [[10.93, 3.93, 6.67], [8.41, 10.15, 5.94], [5.16, 8.12, 6.24], [2.31, 2.37, 8.11], [7.6, 10.79, 10.1], [4.08, 5.65, 4.08], [9.99, 2.78, 3.04], [5.63, 4.45, 7.04], [4.15, 2.95, 1.25], [0.53, 6.04, 3.5], [3.41, 7.71, 8.91], [2.46, 5.55, 6.69], [10.51, 8.74, 3.46], [0.53, 0.5, 5.5], [10.09, 0.91, 8.37], [6.75, 7.15, 9.52], [9.81, 8.85, 8.73], [10.05, 11.23, 0.46], [5.18, 1.31, 8.25], [4.12, 9.02, 2.98], [1.61, 10.9, 9.39], [3.99, 4.83, 9.92], [9.38, 5.6, 1.11], [3.54, 10.87, 6.26], [8.16, 2.32, 5.95], [0.39, 5.92, 9.29]], "O": [[10.48, 7.06, 4.65], [3.86, 4.3, 5.74], [3.25, 0.84, 9.29], [6.6, 2.52, 7.51], [10.44, 5.55, 7.7], [11.09, 10.46, 8.66], [7.98, 6.34, 2.41], [9.3, 9.63, 10.56], [6.59, 9.11, 10.49], [2.7, 9.28, 9.96], [0.77, 11.09, 11.18], [0.91, 5.02, 5.43], [2.93, 9.75, 1.64], [0.99, 2.34, 6.5], [3.64, 1.59, 6.75], [10.71, 5.03, 10.79], [9.45, 2.75, 7.64], [8.47, 10.69, 8.21], [7.9, 6.37, 11.07], [1.48, 4.28, 8.14], [5.25, 10.91, 7.34], [9.75, 3.68, 5.11], [8.01, 11.14, 0.84], [11.15, 7.76, 9.72], [5.4, 4.12, 11.23], [9.91, 0.57, 6.28], [1.67, 11.01, 7.12], [4.27, 3.32, 8.47], [9.92, 8.9, 6.69], [10.92, 4.5, 2.46], [0.17, 1.77, 3.99], [2.92, 3.43, 10.84], [0.64, 1.62, 9.09], [10.58, 9.8, 1.75], [4.87, 4.2, 2.78], [8.23, 2.19, 3.8], [2.31, 6.18, 10.17], [1.28, 7.92, 3.29], [7.15, 4.08, 5.73], [5.1, 1.32, 1.49], [10.61, 7.06, 1.91], [0.18, 10.14, 4.48], [5.38, 7.97, 8.2], [4.56, 7.12, 2.86], [9.19, 1.12, 10.14], [6.56, 5.24, 8.62], [4.49, 9.61, 4.86], [3.36, 8.96, 7.14], [8.3, 7.59, 8.42], [7.03, 8.73, 6.03], [10.54, 1.53, 1.54], [5.7, 6.23, 5.65], [1.68, 7.02, 7.84], [7.34, 0.52, 5.56], [4.01, 5.78, 7.99], [2.41, 2.35, 1.98], [3.16, 6.96, 5.41], [6.18, 0.9, 9.95], [8.66, 3.75, 1.45], [8.73, 9.61, 3.97], [4.79, 6.77, 10.39], [2.37, 5.2, 3.27], [2.48, 0.32, 4.65], [5.72, 9.58, 2.09]], "Sr": [[4.57, 10.64, 0.07], [7.21, 4.34, 3.41], [0.71, 3.06, 0.25], [1.08, 8.48, 6.05], [6.85, 0.31, 2.99], [7.96, 8.68, 1.37], [1.4, 0.17, 2.38], [8.58, 6.65, 6.17], [2.44, 2.82, 4.35], [7.59, 3.33, 10.18], [1.13, 8.33, 0.6], [5.84, 6.12, 1.16]]}}, "density": {"method": "The volume that VASP's r²SCAN+rVV10 gave after the learned potential's quench.", "known_error": "It was 4% from the measured density (root mean square) in 45 oxide glasses and dense films.", "g_per_cm3": 7.72}, "thermal_conductivity": {"method": "Calculated by the harmonic theory of Allen and Feldman, in r²SCAN+rVV10 without spin, by our plane-wave PAW DFT code. That relaxed the cell's atoms again at its volume, to 0.003 eV/Å, and found its force constants by perturbation theory, at 500 eV and Γ. They were interpolated to 4×4×4 wavevectors, with the long-ranged forces of the Born charges. A mode's diffusivity sums its couplings to the others by the heat flux, and we gave that sum's delta function a Gaussian's standard deviation of 0.99 meV, which is four spacings of the lower half of the modes. The modes have Bose–Einstein statistics, and the structure is frozen at every temperature. Anharmonicity, the long free paths of sound waves, any electrons' heat and a film's interfaces are left out.", "known_error": "It usually reads low, and it failed its check on films. For about 55 bulk oxide glasses at room temperature, it gave a median 0.8 of the measured value, and 0.65 to 1.1 for eight in ten. About a quarter of those were measured as diffusivities, which we multiplied by our own heat capacities. For 19 oxide and nitride films the median was 0.8 too, but that range was 0.5 to 1.6, and it predicted the changes between one laboratory's films no better than assuming none. In–Zn and In–Ga–Zn oxides read 0.45 to 0.75, and no oxide of Hf or Zr could be checked. Other temperatures are nearly unchecked, and the cold values can be much lower still, as Si₃N₄'s was at 100 K.", "at_300_k_w_per_m_k": 0.701, "along_x_y_and_z_at_300_k_w_per_m_k": [0.694, 0.723, 0.687], "by_temperature_w_per_m_k": {"100 K": 0.38, "150 K": 0.505, "200 K": 0.595, "250 K": 0.658, "300 K": 0.701, "400 K": 0.755, "500 K": 0.784, "600 K": 0.801}}, "dielectric_response": {"method": "Perturbation theory in r²SCAN+rVV10 by our DFT code, on a shifted 2×2×2 mesh, with the ions' part from the harmonic modes at Γ. One soft mode can dominate that part in a cell.", "known_error": "These weren't themselves checked against measurements. In 356 oxide cells both constants were a median 2% above those of a method in VASP, whose static constant erred by about 25% against measured oxides. That one was 1.6 to 1.8 times too high for five of nine films with much La or Zr, and only 0.4 to 0.6 of the four highest measured constants, those of Nb₂O₅, SrTa₂O₆, LaLuO₃ and a bismuth borate.", "electronic_dielectric_constant": 3.85, "static_dielectric_constant": 17.3, "mean_born_charges_e": {"Hf": 4.71, "O": -2.4, "Sr": 2.57}}, "run_times": ["r²SCAN+rVV10 relaxation, perturbation theory with a field and Allen–Feldman sums in our DFT code (102 atoms): 1,811 s on 16 vCPUs (Intel Xeon)."]}